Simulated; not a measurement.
{"formula": "Ta2V3Mn", "space_group": "R-3m", "property": "Bader charges", "method": {"name": "r²SCAN, with Bader's analysis of the density", "program": "our DFT code", "known_error": "In our tests on over 100 crystals, our DFT code's and VASP's mean charges of an element differed by 0.01 e in the median, and by about 0.3 e at most, in perchlorates, where our DFT code's match a calculation with all the electrons."}, "notes": ["A Bader charge is not an oxidation state: in a salt it's usually smaller, and in an alloy it also counts how the atoms share the space.", "Our own script averages the atoms' charges, and gives any maximum of the density on a bond between two like atoms of a non-metal or metalloid to those atoms.", "Electrons between the atoms, as in an electride, count as an atom's unless the density has a maximum there.", "The values leave out spin–orbit coupling."], "values": {"mean_charges_e": {"Ta": 0.39, "V": 0.16, "Mn": -1.27}, "mean_basin_volumes_Å3": {"Ta": 17.0, "V": 12.2, "Mn": 15.8}}, "structure": {"cell": {"a": 5.017, "c": 11.906}, "sites": [["Ta", "6c", 0, 0, 0.3746], ["V", "9d", 0.5, 0, 0.5], ["Mn", "3a", 0, 0, 0]], "relaxed_in": "r²SCAN", "starting_structure": "a calculated one from the Materials Project"}, "ground_state": {"method": "r²SCAN", "program": "our DFT code", "energy_above_hull_meV_per_atom": 0, "magnetic_order": "none"}, "run_times": {"this_property": ["Our DFT code, r²SCAN single point with Bader charges (6 atoms, 10×10×10 k-mesh): 44 s on 4 vCPUs (AMD EPYC)."]}}